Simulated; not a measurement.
{"formula": "Rb2TlNpF8", "space_group": "I-4m2", "property": "Mössbauer parameters", "of": {"nucleus": "237Np"}, "method": {"name": "r²SCAN", "program": "dft", "known_error": "In our tests its isomer shifts missed 6 measured ones by 6 mm/s on average, of a range of 92."}, "notes": ["The parameters are for atoms at rest. They are calculated with harder PAW data than usual. Velocities are for the γ ray of 59.54 keV. They are calculated without the U, on the structure and in the magnetic order that r²SCAN+U gave. The coupling is eQVzz, for the ground level's tabulated quadrupole moment Q of +3886 mb (Stone, IAEA, INDC(NDS)-0833, 2021).", "The isomer shift is against NpAl₂, from the density at the nucleus by a straight line that is fitted to the measured shifts of 6 sites. So few sites, of which only one is in a metal, make the known error itself unsure. The one of Np(VI) was missed by 16 mm/s when it was left out of the fit. We haven't compared this nucleus's calculated couplings with measured ones.", "Spin–orbit coupling is left out, which can move the gradients at and beside Tl and Np. In our tests it moved some heavy elements' by next to nothing, and Bi's in Bi₂Se₃ by over half.", "The gradients are those of the magnetic state, whose order, uneven filling of the orbitals or slight distortion can give a site a gradient or an asymmetry that the structure's symmetry forbids.", "The remaining notes are on the crystal's structure and ground state.", "The ground state's moments on neptunium are the spins alone, without the orbital moments that spin–orbit coupling brings. The real moments on neptunium, and their order, may be quite different, or they may vanish.", "r²SCAN+U can choose the wrong magnetic order, or give one to a crystal that really has none."], "caution": "The crystal's structure or ground state is in some doubt; see the notes after the results.", "values": {"sites": {"Np": {"isomer_shift_mm_per_s": -34, "quadrupole_coupling_mm_per_s": null}}}, "structure": {"cell": {"a": 6.163, "c": 12.03}, "sites": [["Rb", "2a", 0, 0, 0], ["Rb", "2c", 0, 0.5, 0.25], ["Tl", "2b", 0, 0, 0.5], ["Np", "2d", 0, 0.5, 0.75], ["F", "16j", 0.2056, 0.2936, 0.6452]], "relaxed_in": "r²SCAN+U (U = 1 eV on Np)", "starting_structure": "a calculated one from the Alexandria database"}, "ground_state": {"method": "r²SCAN+U", "program": "dft", "energy_above_hull_meV_per_atom": 61, "magnetic_order": "ferromagnetic", "kind_of_order_is_decided_in_this_method": false}, "notes_on_the_results": {"notes": ["At Np the calculation gives a quadrupole coupling eQVzz of −38.71 mm/s, from Vzz = −19.8 along c and η = 0, with Vzz in 10²¹ V/m².", "No quadrupole coupling is given as a value, since the f shell may be partly filled, and this calculation can't be relied on for which of its orbitals are filled.", "No hyperfine field is given, since at Np it usually comes mostly from the 5f electrons' orbital moment, which needs spin–orbit coupling.", "The remaining notes are on the crystal's structure and ground state.", "The magnetic order is undecided, since the lowest states are too close to rank with confidence.", "The gap depends on the order: in r²SCAN+U and on the same k-points, another state, with opposed spins and no net moment, has a gap that is 0.10 eV wider.", "The electrons with a U may settle in several states, and this is the lowest that a search found in this cell."]}, "run_times": {"this_property": ["r²SCAN single point, 2 runs (12 atoms, spin-polarised): 32 s (36 k-points) and 82 s (200 k-points) on 4 vCPUs (Intel Xeon).", "r²SCAN single point with electric field gradients (12 atoms, 200 k-points, spin-polarised, 800 eV cutoff): 4.4 min on 4 vCPUs (Intel Xeon).", "Together these used 25 vCPU-minutes."]}}